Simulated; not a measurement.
{"formula": "DyFe6Ge6", "space_group": "Cmcm", "property": "orbital make-up of the electronic states", "method": {"name": "r²SCAN, with Löwdin's projections of the states", "program": "our DFT code", "known_error": "In our tests on 61 crystals, our DFT code and VASP agreed within 0.05 eV on a centre and 1 point on a share nine times in ten, but another choice of orbitals often changes a share by 10 to 60% of itself, and typically moves a centre by 0.1 eV, or by 0.3 for an early metal's d and 0.7 for a metal's p."}, "notes": ["Our DFT code projects the states on free atoms' orbitals, made orthogonal by Löwdin's method, and our own script averages over energy, so counts and shares are approximate.", "A shell's centre is the mean energy of the middle 80% of its filled states, over all its element's atoms, and its marks are the means around their 10% and 90% points. Its count includes its share of the bonds, so a formally empty shell has one too.", "Energies are from the Fermi level, and states are counted down to −12 eV, or −17 for Dy 5d, Ge 4s and Ge 4p. A shell may have gaps between its marks, so its centre is a mean and needn't be a level. Weight in a distant band can pull a mark far out, and the centre too.", "Densities of states are of both spins, and are converged to about 5%, except beside narrow peaks and in dips. Those at the Fermi level are averaged over about 0.1 eV, so beside a steep edge they take in its tail.", "The rest of the states lies in shells that aren't named, such as most elements' outer s, or in no orbital, as between the atoms. Most metals' empty p shells aren't projected on, so their neighbours' counts and shares take in part of that weight.", "The d shell of Dy is wide enough to take in part of the neighbours' states, so its weight in the filled states and at the Fermi level can be too high.", "The remaining notes are on the crystal's structure and ground state.", "Dy is calculated as trivalent, with its 4f electrons held in the core, so their moment and levels are left out. Its PAW file is pslibrary's, regenerated with an added f projector that was set by agreement with VASP.", "r²SCAN can give a metal moments that are too large, or that the real one lacks, and can choose the wrong order."], "structure": {"cell": {"a": 8.17, "b": 17.683, "c": 5.123}, "sites": [["Dy", "4c", 0, 0.1274, 0.25], ["Fe", "8d", 0.25, 0.25, 0], ["Fe", "8e", 0.2497, 0, 0], ["Fe", "8g", 0.2496, 0.3751, 0.25], ["Ge", "4c", 0, 0.2952, 0.25], ["Ge", "4c", 0, 0.46, 0.25], ["Ge", "4c", 0, 0.7898, 0.25], ["Ge", "4c", 0, 0.9579, 0.25], ["Ge", "8g", 0.1538, 0.6247, 0.25]], "relaxed_in": "r²SCAN", "starting_structure": "a calculated one from the Materials Project"}, "values": {"filled_shells": {"Dy 5d": {"electrons_per_atom": 2.6, "centre_eV": -3.54, "lower_mark_eV": -9.3, "upper_mark_eV": -0.7}, "Fe 3d": {"electrons_per_atom": 6.8, "centre_eV": -2.93, "lower_mark_eV": -5.0, "upper_mark_eV": -1.1}, "Ge 4s": {"electrons_per_atom": 1.4, "centre_eV": -9.36, "lower_mark_eV": -12.0, "upper_mark_eV": -4.3}, "Ge 4p": {"electrons_per_atom": 2.9, "centre_eV": -4.09, "lower_mark_eV": -8.3, "upper_mark_eV": -1.3}}, "states_at_the_fermi_level_per_eV_per_atom": 0.35, "mean_states_per_eV_per_atom_in_ranges_from_the_fermi_level": {"−1.5 to 0 eV": 0.51, "−0.3 to 0 eV": 0.29, "0 to 0.3 eV": 0.44, "0 to 1.5 eV": 0.75}, "shares_at_the_fermi_level_percent": {"Fe 3d": 62, "Ge 4p": 20, "Dy 5d": 9, "Ge 4s": 4, "the rest": 5}, "states_at_the_fermi_level_per_eV_per_atom_of_its_element": {"Dy 5d": 0.43, "Fe 3d": 0.47, "Ge 4s": 0.033, "Ge 4p": 0.15}}, "ground_state": {"method": "r²SCAN", "program": "our DFT code", "energy_above_hull_meV_per_atom": 0, "magnetic_order_without_4f_moments": "antiferromagnetic"}, "notes_on_the_results": {"notes": ["Within 1.5 eV of the Fermi level the density of states, per eV and atom and averaged over about 0.1 eV, is highest (1.38) at +1.15 eV. It stays above half of that from +0.93 to +1.48 eV. Within 1.5 eV of the Fermi level it is lowest (0.27) at −0.15 eV."]}, "run_times": {"this_property": ["Our DFT code, r²SCAN single point with density of states (52 atoms, 105 k-points, 416-point k-mesh for the density of states, spin-polarised): 18 min on 16 vCPUs (AMD EPYC)."]}}